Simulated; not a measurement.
{"formula": "LiTaO3", "space_group": "R3c", "property": "point defect", "of": {"defect": "interstitial Li"}, "method": {"name": "HSE06 supercell at one k-point, with the atoms relaxed from where r²SCAN left them after a search in PBEsol, and corrected for its size, with r²SCAN's changes of energy in a larger supercell of 190 atoms", "program": "VASP 6.6.1, with our DFT code for the band gap and the permittivities, and pydefect 0.10.1 for the correction", "known_error": "This sort of defect wasn't checked systematically, but donors' levels deeper than 0.1 eV were 0.3 eV from measured ones on average, and anion vacancies' 0.5 eV; those tests had no larger supercell and no relaxation in the hybrid."}, "notes": ["Charges from +1 to −1 were calculated, in a supercell of 80 atoms whose images lie 10.3 Å apart. There, at one mean-value k-point, away from Γ, VASP relaxed ten defect structures with PBEsol, and then, with r²SCAN, the best at each charge that the defect held. A relaxation stops, often at its first step in the second functional, once it is predicted to gain under 4 meV more in the first or 8 meV in the second, and that gain is counted. One that runs out of steps may have up to 50 meV left. The size correction (after Kumagai and Oba) uses a static permittivity of 33 to 39 by axis.", "Only its likeliest places were calculated, so a lower one may have been missed. Only the nearest neighbours are listed, so longer bonds may be left out.", "The remaining notes are on the crystal's structure and ground state.", "In a wide-gap oxide of Ti, V, Nb, Ta, Mo or W, the gap in r²SCAN is typically 0 to 15% below the measured edge of absorption, by our tests.", "With spin–orbit coupling a gap in r²SCAN is usually too narrow, so it needn't be nearer the real one than the gap without."], "caution": "Some of these results are doubtful; see the notes after them.", "structure": {"cell": {"a": 5.136, "c": 13.8}, "sites": [["Li", "6a", 0, 0, 0], ["Ta", "6a", 0, 0, 0.2168], ["O", "18b", 0.0471, 0.3437, 0.2856]], "relaxed_in": "r²SCAN", "starting_structure": "a measured one from the Crystallography Open Database"}, "values": {"host_band_gap_eV": 5.41, "stable_charges": [1, 0], "further_charges_may_be_stable": true, "transition_levels": [{"charges": "+1/0", "above_valence_band_eV": 4.93, "below_conduction_band_eV": 0.47}]}, "ground_state": {"method": "r²SCAN", "program": "our DFT code", "energy_above_hull_meV_per_atom": 0, "magnetic_order": "none"}, "notes_on_the_results": {"notes": ["VASP then relaxed the perfect cell and two of the defect's structures in HSE06, on the same lattice. The perfect cell's atoms moved by up to 0.02 Å, which gained 0.08 eV, and the defect's structures were given the same moves beforehand. The valence-band top is the perfect cell's highest level, moved by r²SCAN's step from its k-point to the true top. The gap of 5.41 eV is HSE06's by our DFT code on r²SCAN's structure, plus the 0.02 eV by which relaxing widened it at the cell's k-point. These values leave out spin–orbit coupling, which narrows the ground state's gap by 0.13 eV.", "With r²SCAN, VASP also relaxed the states that are stable or nearly so in a larger supercell, of 190 atoms whose images lie 13.7 Å apart, and corrected them likewise. That changed their energies by +0.04 eV at +1 and −0.06 eV at 0. HSE06 wasn't run in that cell, and its energies at those charges are given the same changes.", "As the Fermi level rises through the gap, the defect's charge goes from +1 to 0. (+1/0) lies 4.93 eV above the valence-band top and 0.47 eV below the conduction-band bottom. No negative state was found to be stable in the gap (but no starting structure put a second electron into the first one's distortion).", "Counting from the valence-band top, the study from r²SCAN's energies, in HSE06's gap of 5.39 eV on r²SCAN's structure, has (+1/0) at 4.99 eV. That study's energy at a charge of 0 isn't plain r²SCAN's, whose self-interaction tends to spread a carrier. The trapped electron's energy is taken from its orbital, as calculated in the same structure without that carrier. Not all of that study's levels are settled.", "At a charge of +1, it has 6 O at 2.05 to 2.10 Å and 1 Li at 2.06 Å. At a charge of 0, with one unpaired electron and 84% of the atoms' spin on eight Ta, it has 6 O at 2.03 to 2.09 Å and 1 Li at 2.06 Å.", "The defect's own relaxation in HSE06 gained 0.01 eV at +1 and 0.27 eV at 0. At a charge of 0 a carrier has a wide orbital, which in so small a cell gains up to 0.16 eV too much by exchange with itself, so it may be bound that much less. With self-interaction taken out, the study in r²SCAN traps an electron 0.39 eV from the conduction-band bottom, at a charge of 0. Methods can differ by half an eV or more on such a carrier, even on one structure.", "The following capture's numbers are only for information, and aren't settled, since a carrier has a wide orbital, which so small a cell confines. At a charge of 0 the defect can capture a hole from the valence-band top, which frees 4.93 eV. The atoms then move, by 1.5 amu^½ Å in mass-weighted distance, and give 0.41 eV to phonons, so the emission peaks at 4.52 eV. Of that relaxation, 0.27 eV is the correction for the cell's size, mostly for the ions' polarisation beyond it. The motion and its forces are only those within the cell. By the forces that set off that motion, the phonons' mean energy is 62 meV, and so the Huang–Rhys factor is 6.7. That makes the band 0.38 eV wide at half its height in the cold, and 0.41 eV at 300 K. The two states' parabolas cross 12.3 eV up, which is the classical barrier to capture without light. Any error in HSE06's gap passes into these energies.", "The larger supercell lowers the level (+1/0) by 0.10 eV, or 2% of the gap. That move may be false, since the change at 0 is that of a trapped carrier, where the hybrid's has a wide orbital. In such a compound of Ta, HSE06's gap may be too wide as well as too narrow, and the levels' depths err with it.", "The remaining notes are on the crystal's structure and ground state.", "Learned potentials relaxed some other structures of this formula and put them higher, and DFT didn't calculate them, so one may still be lower."]}, "run_times": {"this_property": ["Our DFT code, r²SCAN single point (10 atoms, 108 k-points): 4 s on 4 vCPUs (Intel Xeon 6975P-C).", "Our DFT code, HSE06 single point with band energies (10 atoms, 4×4×4 k-mesh, bands at 3 k-points): 14 s on 16 vCPUs (Intel Xeon).", "Our DFT code, r²SCAN single point with band energies (10 atoms, 6×6×6 k-mesh, bands at 4 k-points): 6 s on 4 vCPUs (AMD EPYC 9R45).", "Our DFT code, r²SCAN DFPT Γ-point phonons, permittivity and Born charges with their ground state (10 atoms, 108 k-points, 108-point k-mesh for the density and further k-points of its own for the field's response): 42 s on 4 vCPUs (Intel Xeon Platinum 8259CL).", "pydefect, finite-size charge corrections, 21 runs: 2 to 8 s each on 4 vCPUs, summing to 48 s.", "Its runs, timed or not, include those on the perfect crystal, and the semilocal search for the defect's structures."]}}